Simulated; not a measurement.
{"material": "WTeSe on GeSe", "family": "stacked monolayers of unlike semiconductors", "design": {"first": "GeSe", "second": "WTeSe"}, "what": "The band offsets of one monolayer on another. The barrier for an electron is the second sheet's conduction edge less the first's, and for a hole the first's valence edge less the second's. Where a sheet's two faces are of different elements, the one named last faces the other sheet. A polar sheet's free structure may be given either way up. No sheet's stability was tested. Structures are Cartesian, in Å.", "method": "Each free sheet is relaxed in r²SCAN+rVV10 within its structure type, after a rough relaxation in PBEsol. Its band edges against the vacuum are HSE06's, with r²SCAN's shift by spin–orbit coupling. A slightly strained common cell, relaxed in r²SCAN+rVV10, adds the dipole that joining makes. It stands for a twisted or incommensurate stack, on which the spacing and binding depend. The sheets' mixing of states and screening of each other are left out, as are excitons, and an alloy is one ordered cell. All is in VASP, without spin polarisation.", "check_against_measurements": {"summary": "No barrier for electrons was scored against a measurement in this family. Five between dichalcogenides of Mo, W or Pt were missed by 0.07 eV on average (Baranowski 2017, Li 2021, Catanzaro 2023, Zhao 2024, Zhang 2025). The one that was found for another sheet, from MoS₂ into BN, is converted from two measurements for holes that disagree (Xing 2020, Huberich 2026), and the calculation is 1.3 eV under their mean. The barrier for holes failed its check, mostly through doubtful measurements that it missed by up to 2.8 eV, as from WSe₂ into SnS₂ (Zribi 2019). It was 0.4 to 0.5 eV too small into BN from three dichalcogenides (Ulstrup 2019, Sushko 2020, Magorrian 2022), and 0.4 too large from MoSe₂ into PbI₂ (Xiao 2020). From WS₂ into GaS it is 0.97 eV, against 0.58 for stoichiometric GaS and 0.92 for a sulphur-poor film (Lu 2021). The least change below is a guess from those misses. No binding energy was checked.", "properties": {"barrier for electrons": {"bar": "unchecked", "least_change_taken_as_resolved": "0.6 eV"}}, "failed": {"barrier for holes": "an error in a change of 1.12 eV, against a bar of 0.35 and 1.07 for predicting no change, mostly through three doubtful measurements among nine"}}, "caution": "Some of these results are doubtful; see the notes after them.", "first": {"name": "GeSe", "formula": "GeSe", "structure_type": "puckered, like black phosphorus", "edges_against_the_facing_vacuum_eV": {"r2SCAN": {"valence": -4.908, "conduction": -3.314}, "HSE06": {"valence": -5.065, "conduction": -3.193}, "HSE06_with_spin_orbit_shift": {"valence": -5.048, "conduction": -3.229}}, "edges_in_this_cell's_zone": ["0.55 Å⁻¹ from Γ", "0.65 Å⁻¹ from Γ"], "gap_eV": 1.819, "least_direct_gap_eV": 2.076, "vacuum_rise_from_far_to_facing_side_eV": -0.0, "before_relaxing": {"symbols": ["Ge", "Se", "Ge", "Se"], "cell": [[3.96, 0.0, 0.0], [0.0, 4.368, 0.0], [0.0, 0.0, 16.544]], "positions": [[0.0, 0.17472, 9.544], [1.98, 2.00928, 9.544], [1.98, 2.35872, 7.0], [0.0, -0.17472, 7.0]]}, "relaxed": {"symbols": ["Ge", "Se", "Ge", "Se"], "cell": [[3.786147, 0.0, 0.0], [0.0, 4.580577, 0.0], [0.0, 0.0, 16.58345]], "positions": [[0.0, 0.279277, 9.58345], [1.893074, 2.011011, 9.462981], [1.893074, 2.569566, 7.0], [0.0, 4.3013, 7.120468]]}}, "second": {"name": "WTeSe", "formula": "WTeSe", "structure_type": "trigonal prisms, like MoS₂", "edges_against_the_facing_vacuum_eV": {"r2SCAN": {"valence": -5.487, "conduction": -4.011}, "HSE06": {"valence": -5.675, "conduction": -3.876}, "HSE06_with_spin_orbit_shift": {"valence": -5.42, "conduction": -3.926}}, "edges_in_this_cell's_zone": ["K", "K"], "gap_eV": 1.493, "least_direct_gap_eV": 1.493, "vacuum_rise_from_far_to_facing_side_eV": 0.772, "before_relaxing": {"symbols": ["Se", "W", "Te"], "cell": [[3.3667, 0.0, 0.0], [-1.68335, 2.915648, 0.0], [0.0, 0.0, 17.626594]], "positions": [[-0.0, 1.943765, 7.0], [0.0, 0.0, 8.681272], [-0.0, 1.943765, 10.626594]]}, "relaxed": {"symbols": ["Se", "W", "Te"], "cell": [[3.420132, 0.0, 0.0], [-1.710066, 2.961921, 0.0], [0.0, 0.0, 17.471381]], "positions": [[-0.0, 1.974614, 7.0], [-0.0, 0.0, 8.614194], [-0.0, 1.974614, 10.471381]]}}, "alignment": "type II, with electrons in WTeSe and holes in GeSe, 1.08 eV apart", "barriers_from_first_into_second_eV": {"electron": -0.738, "hole": 0.413}, "stack": {"principal_strains": [[0.0233, -0.0114], [0.0118, -0.0218]], "spacing_A": 3.35, "rigid_binding_meV_per_A2": 19.62, "rise_of_second_sheet_by_the_dipole_eV": -0.041, "before_relaxing": {"symbols": ["Ge", "Se", "Ge", "Se", "Ge", "Se", "Ge", "Se", "Ge", "Se", "Ge", "Se", "Ge", "Se", "Ge", "Se", "Se", "W", "Te", "Se", "W", "Te", "Se", "W", "Te", "Se", "W", "Te", "Se", "W", "Te", "Se", "W", "Te", "Se", "W", "Te"], "cell": [[5.933317, 0.0, 0.0], [-2.598842, 11.828426, 0.0], [0.0, 0.0, 23.753831]], "positions": [[1.238016, 8.691026, 9.58345], [1.446747, 6.094507, 9.462981], [1.887727, 5.733918, 7.0], [4.413406, 6.094507, 7.120468], [-1.078932, 5.733919, 9.58345], [5.063116, 3.137401, 9.462981], [-0.429221, 2.776812, 7.0], [2.096459, 3.137401, 7.120468], [2.537437, 2.776812, 9.58345], [2.746168, 0.180294, 9.462981], [0.588306, 11.648131, 7.0], [5.712828, 0.180294, 7.120468], [-2.378353, 11.648132, 9.58345], [3.763695, 9.051614, 9.462981], [-1.728642, 8.691025, 7.0], [0.797037, 9.051614, 7.120468], [2.497953, 6.929101, 13.28245], [3.539384, 8.618876, 14.896644], [2.497953, 6.929101, 16.753831], [2.392863, 3.54955, 13.28245], [3.434294, 5.239326, 14.896644], [2.392863, 3.54955, 16.753831], [2.287772, 0.17, 13.28245], [3.329204, 1.859775, 14.896644], [2.287772, 0.17, 16.753831], [-0.41616, 8.618876, 13.28245], [0.625271, 10.308651, 14.896644], [-0.41616, 8.618876, 16.753831], [-0.521251, 5.239326, 13.28245], [0.520181, 6.929101, 14.896644], [-0.521251, 5.239326, 16.753831], [5.306976, 1.859775, 13.28245], [0.41509, 3.54955, 14.896644], [5.306976, 1.859775, 16.753831], [2.603043, 10.308651, 13.28245], [0.31, 0.17, 14.896644], [2.603043, 10.308651, 16.753831]]}, "relaxed": {"symbols": ["Ge", "Se", "Ge", "Se", "Ge", "Se", "Ge", "Se", "Ge", "Se", "Ge", "Se", "Ge", "Se", "Ge", "Se", "Se", "W", "Te", "Se", "W", "Te", "Se", "W", "Te", "Se", "W", "Te", "Se", "W", "Te", "Se", "W", "Te", "Se", "W", "Te"], "cell": [[5.933317, 0.0, 0.0], [-2.598842, 11.828426, 0.0], [0.0, 0.0, 23.448492]], "positions": [[1.241467, 8.670434, 9.62001], [1.439767, 6.103773, 9.483505], [1.878954, 5.717252, 7.018], [4.402016, 6.121558, 7.138253], [-1.092587, 5.726733, 9.609143], [5.059746, 3.167947, 9.481508], [-0.434927, 2.762023, 7.02001], [2.090384, 3.162803, 7.128929], [2.529226, 2.74207, 9.589044], [2.766261, 0.184443, 9.446695], [0.587314, 11.627066, 7.0], [5.710379, 0.208823, 7.161207], [-2.370816, 11.628837, 9.621189], [3.770196, 9.067752, 9.485768], [-1.731739, 8.673632, 7.020873], [0.791533, 9.069702, 7.154702], [2.504068, 6.942033, 12.953186], [3.545457, 8.612255, 14.579179], [2.498991, 6.93466, 16.442973], [2.395717, 3.559571, 12.963276], [3.441941, 5.235935, 14.578414], [2.394661, 3.555927, 16.443601], [2.278777, 0.174988, 12.970429], [3.336559, 1.853202, 14.580918], [2.288376, 0.173351, 16.444108], [-0.419415, 8.622176, 12.952631], [0.628389, 10.294843, 14.579324], [-0.416209, 8.620104, 16.443505], [-0.516791, 5.239258, 12.962187], [0.52898, 6.922224, 14.575186], [-0.518378, 5.24346, 16.440643], [5.307453, 1.855327, 12.957872], [0.421114, 3.534268, 14.580182], [5.306502, 1.862783, 16.448492], [2.599108, 10.314289, 12.957086], [0.3096, 0.158476, 14.58603], [2.599539, 10.309268, 16.446846]]}}, "notes_on_the_results": {"warnings": ["One barrier is too near zero for this method to settle the type of alignment."]}, "run_times": ["r²SCAN+rVV10 relaxation of a free sheet in VASP, on 8×8 k-points (4 atoms): 1,366 s on 16 vCPUs (AMD EPYC).", "r²SCAN and HSE06 bands of a free sheet in VASP, on 12×10 k-points (4 atoms): 320 s on 16 vCPUs (AMD EPYC).", "r²SCAN bands of a free sheet with spin–orbit coupling in VASP, on 36×30 k-points (4 atoms): 1,749 s on 16 vCPUs (AMD EPYC).", "r²SCAN+rVV10 relaxation of a free sheet in VASP, on 9×9 k-points (3 atoms): 325 s on 16 vCPUs (Intel Xeon).", "r²SCAN and HSE06 bands of a free sheet in VASP, on 18×18 k-points (3 atoms): 241 s on 16 vCPUs (Intel Xeon).", "r²SCAN bands of a free sheet with spin–orbit coupling in VASP, on 36×36 k-points (3 atoms): 333 s on 16 vCPUs (AMD EPYC).", "r²SCAN+rVV10 search for the stack's spacing in VASP, on 4×2 k-points (37 atoms): 3,288 s on 16 vCPUs (AMD EPYC).", "r²SCAN+rVV10 relaxation of the stack in VASP, on 4×2 k-points (37 atoms): 1,356 s on 16 vCPUs (AMD EPYC).", "r²SCAN+rVV10 energy and dipole of the stack in VASP, on 4×2 k-points (37 atoms): 360 s on 16 vCPUs (AMD EPYC).", "r²SCAN+rVV10 energy and dipole of the stack's lower sheet in VASP, on 4×2 k-points (16 atoms): 203 s on 16 vCPUs (AMD EPYC).", "r²SCAN+rVV10 energy and dipole of the stack's upper sheet in VASP, on 4×2 k-points (21 atoms): 364 s on 16 vCPUs (Intel Xeon)."]}